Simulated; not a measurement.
{"formula": "Na2CoCuH6", "space_group": "P-3m1", "property": "spin–orbit splittings at the band edges", "method": {"name": "r²SCAN with spin–orbit coupling", "program": "dft", "known_error": "In our tests on 11 semiconductors with no atom heavier than tellurium, r²SCAN's split-off energies were typically 5% under the measured ones (in Carrier and Wei, arXiv:cond-mat/0403409), while its gaps are usually too narrow, and its spin splittings have had only one test against measurement (Sakano et al., arXiv:1205.3005)."}, "notes": ["The bands, and so the gap, were made self-consistent with spin–orbit coupling, with no atom moved.", "The crystal has an inversion, which with time reversal keeps every level twofold, so no band's spins are split."], "values": {"r²SCAN_gap_without_the_coupling_eV": 0.93, "r²SCAN_gap_with_the_coupling_eV": 0.89, "valence_top_at": "A", "conduction_bottom_at": "L", "valence_spin_splitting_meV": 0, "valence_spin_splitting_coefficient_α_eV_Å": 0, "conduction_spin_splitting_meV": 0, "conduction_spin_splitting_coefficient_α_eV_Å": 0}, "structure": {"cell": {"a": 4.999, "c": 4.649}, "sites": [["Na", "2d", "1/3", "2/3", 0.1898], ["Co", "1a", 0, 0, 0], ["Cu", "1b", 0, 0, 0.5], ["H", "6i", 0.1431, 0.8569, 0.7972]], "relaxed_in": "r²SCAN", "starting_structure": "a calculated one from the Alexandria database"}, "ground_state": {"method": "r²SCAN", "program": "dft", "energy_above_hull_meV_per_atom": 0, "magnetic_order": "none"}, "notes_on_the_results": {"notes": ["Without the coupling, neither edge is a threefold level that lies clear of the other bands, so no split-off energy is given.", "The remaining notes are on the crystal's structure and ground state.", "At its size, the gap in r²SCAN is typically 20 to 40% too narrow, by our tests, and can be under half the real one."]}, "run_times": {"this_property": ["r²SCAN+SOC single point with band energies (10 atoms, 180 k-points, with a search for the band edges over many further k-points): 5 s on 16 vCPUs (AMD EPYC)."]}}